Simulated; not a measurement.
{"formula": "C8H12CdCl2N6O6", "space_group": "P-1", "property": "refractive index and optical absorption", "method": {"name": "r²SCAN+rVV10 by independent particles, moved to HSE06's gap, without excitons, local fields, phonons or spin–orbit coupling", "program": "dft", "known_error": "In our tests on 54 crystals with direct gaps over 1.2 eV, it missed the refractive index measured below the gap by 3% on average, while Abbe numbers were about a quarter too high, and absorption near the edge was often only half the measured."}, "notes": ["Local fields would lower the index and the absorption most for light polarised perpendicular to its chains.", "Coordinates of k are in the reciprocal axes of the conventional cell.", "The remaining notes are on the crystal's structure and ground state.", "The gap in r²SCAN+rVV10 is typically 20 to 30% too narrow, by our tests."], "caution": "Some of these results are doubtful; see the notes after them.", "structure": {"cell": {"a": 7.208, "b": 9.765, "c": 10.818, "alpha": 81.65, "beta": 81.91, "gamma": 77.16}, "sites": [["Cd", "1a", 0, 0, 0], ["Cd", "1d", 0.5, 0, 0], ["C", "2i", 0.0213, 0.313, 0.8537], ["C", "2i", 0.0977, 0.5392, 0.7306], ["C", "2i", 0.1136, 0.1672, 0.7174], ["C", "2i", 0.1469, 0.2998, 0.6583], ["C", "2i", 0.1663, 0.0568, 0.6467], ["C", "2i", 0.2707, 0.2178, 0.4772], ["C", "2i", 0.3018, 0.5583, 0.7263], ["C", "2i", 0.3841, 0.5227, 0.8491], ["O", "2i", 0.1561, 0.7985, 0.5184], ["O", "2i", 0.2894, 0.6749, 0.3657], ["O", "2i", 0.2905, 0.4965, 0.9505], ["O", "2i", 0.3808, 0.868, 0.3849], ["O", "2i", 0.4318, 0.4756, 0.1621], ["O", "2i", 0.4669, 0.194, 0.8457], ["N", "2i", 0.0334, 0.1801, 0.8398], ["N", "2i", 0.0858, 0.3905, 0.7472], ["N", "2i", 0.2215, 0.3293, 0.5417], ["N", "2i", 0.2462, 0.0855, 0.5282], ["N", "2i", 0.2733, 0.7773, 0.4238], ["N", "2i", 0.3531, 0.2322, 0.3586], ["H", "2i", 0.0325, 0.6404, 0.0602], ["H", "2i", 0.0046, 0.5897, 0.8069], ["H", "2i", 0.0442, 0.5868, 0.6415], ["H", "2i", 0.1497, 0.9493, 0.6764], ["H", "2i", 0.2909, 0.0023, 0.4729], ["H", "2i", 0.3046, 0.6698, 0.6958], ["H", "2i", 0.3535, 0.3317, 0.3167], ["H", "2i", 0.5551, 0.2448, 0.8689], ["H", "2i", 0.3517, 0.1604, 0.3], ["H", "2i", 0.3985, 0.4985, 0.6564], ["H", "2i", 0.3843, 0.4836, 0.077], ["H", "2i", 0.5226, 0.1691, 0.7608], ["Cl", "2i", 0.1866, 0.1143, 0.1359], ["Cl", "2i", 0.3202, 0.8449, 0.905]], "relaxed_in": "r²SCAN+rVV10", "starting_structure": "a measured one from the Crystallography Open Database"}, "values": {"refractive_index_at_long_wavelengths": 1.73, "electronic_permittivity": 2.98, "refractive_index_at_589_nm": 1.76, "refractive_index_at_589_nm_by_polarisation": {"at 31° from a": 1.58, "at 30° from b": 1.78, "at 32° from c": 1.92}, "birefringence_at_long_wavelengths": 0.299, "birefringence_at_589_nm": 0.337, "abbe_number": 26, "onset_of_direct_absorption_at_1_per_μm_eV": 4.05, "onset_above_band_gap_eV": 0.04, "onset_of_direct_absorption_at_10_per_μm_eV": 4.06, "direct_absorption_at_589_nm_per_μm": 0, "efficiency_of_an_ideal_solar_cell_0.5_μm_thick_by_direct_absorption_percent": 0.0}, "ground_state": {"method": "r²SCAN+rVV10", "program": "dft", "energy_above_hull_meV_per_atom": 246, "magnetic_order": "none"}, "notes_on_the_results": {"notes": ["Every transition is moved up by 0.85 eV, which makes the least direct gap 4.05 eV, as in HSE06. The band gap in HSE06 is 4.01 eV, and without phonons nothing is absorbed between the two.", "The transition across r²SCAN+rVV10's least direct gap, at the zone-boundary point k = (0.5, 0, 0.5), is weak: its Kane energy 2|p|²/m is 0.44 eV, as a mean over polarisations. The first transition at that point whose mean Kane energy is 1 eV or more lies 1.37 eV higher. But absorption is strong just above that gap, so the transition across the least direct gap doesn't describe the edge.", "Some polarisation reaches 1 per μm at 4.05 eV, but from 4.52 to 4.69 eV none does, and only at 4.93 eV do they all. The first polarisation lies at 15° from b and the last at 21° from a, 76° apart. In between, the strongest absorption falls back to 0.18 per μm, at 4.66 eV.", "Up to 11 eV, the mean ε₂, smoothed by 0.1 eV, has 6 peaks, of which the lowest in energy and the most prominent are 1.7 at 4.1 eV, 3.9 at 5.6 eV, 2.8 at 6.6 eV and 1.9 at 8.2 eV.", "A weaker band lies below the main absorption, and the onset at 1 per μm may be either's.", "The onsets share the error of HSE06's gap. In our tests on crystals other than halides to which it gave 4 to 6 eV, HSE06 missed 14 measured band gaps by 0.4 eV on average, nearly always too narrow, and 28 edges of absorption by as much, either way."]}, "run_times": {"this_property": ["HSE06 single point with band energies (70 atoms, 8 k-points, bands at 8 k-points): 47 s on 32 vCPUs (AMD EPYC).", "r²SCAN+rVV10 single point with independent-particle optics (70 atoms, 24 k-points, 317 bands, k·p interpolation between the k-points): 71 s on 16 vCPUs (AMD EPYC).", "r²SCAN+rVV10 single point with independent-particle optics (70 atoms, 24 k-points, 1 k-point for the optics, 99 empty bands): 46 s on 16 vCPUs (AMD EPYC).", "Together these used 56 vCPU-minutes."]}}